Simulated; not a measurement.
{"formula": "La3Pd2Al9", "space_group": "Immm", "property": "Bader charges", "method": {"name": "r²SCAN, with Bader's analysis of the density", "program": "our DFT code", "known_error": "In our tests on over 100 crystals, our DFT code's and VASP's mean charges of an element differed by 0.01 e in the median, and by about 0.3 e at most, in perchlorates, where our DFT code's match a calculation with all the electrons."}, "notes": ["Sites are numbered by element in the order of the structure's list, and are given only where an element's atoms differ by 0.05 e or more.", "A Bader charge is not an oxidation state: in a salt it's usually smaller, and in an alloy it also counts how the atoms share the space.", "Our own script averages the atoms' charges, and gives any maximum of the density on a bond between two like atoms of a non-metal or metalloid to those atoms.", "Electrons between the atoms, as in an electride, count as an atom's unless the density has a maximum there."], "structure": {"cell": {"a": 4.432, "b": 10.048, "c": 12.836}, "sites": [["La", "2a", 0, 0, 0], ["La", "4i", 0, 0, 0.3078], ["Pd", "4h", 0, 0.2116, 0.5], ["Al", "2d", 0.5, 0, 0.5], ["Al", "8l", 0, 0.2799, 0.1253], ["Al", "8l", 0, 0.3623, 0.3392]], "relaxed_in": "r²SCAN", "starting_structure": "a calculated one from the Alexandria database"}, "values": {"mean_charges_e": {"La": 1.3, "Pd": -2.01, "Al": 0.01}, "charges_of_unlike_sites_e": {"La1": 1.26, "La2": 1.32, "Al1": -0.02, "Al2": 0.08, "Al3": -0.04}, "mean_basin_volumes_Å3": {"La": 22.5, "Pd": 26.7, "Al": 18.3}}, "ground_state": {"method": "r²SCAN", "program": "our DFT code", "energy_above_hull_meV_per_atom": 45, "magnetic_order": "none"}, "run_times": {"this_property": ["Our DFT code, r²SCAN single point with Bader charges (14 atoms, 324 k-points): 15 s on 16 vCPUs (AMD EPYC)."]}}